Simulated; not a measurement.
{"formula": "K2PdCl4", "space_group": "P4/mmm", "property": "phonon spectrum", "method": {"name": "harmonic phonons by finite displacements in r²SCAN+rVV10", "program": "The DFT code for the forces and phonopy 4.13 for the interpolation, with our own scripts for the force constants and sums", "known_error": "In our tests of r²SCAN on insulators without moments, the highest optical frequency at Γ, without any longitudinal shift, was typically 1.3% from the measured one (91 crystals) and the entropy at 298 K 1.2% (62), with nine in ten within about 6 and 4%, but one soft polar mode was 30% too low."}, "notes": ["The force constants are from frozen waves at 7 distinct wavevectors, on a superlattice that is at least 16 Å across.", "The LO–TO splitting is from Born charges and ε∞ found by perturbation theory with r²SCAN.", "The optical frequencies at Γ are without the shift of the longitudinal modes.", "The sums over the modes are given whether or not the crystal survives to each temperature, and leave out anharmonicity and thermal expansion.", "An instability between the calculated wavevectors could be missed, as could a weak one to a uniform strain.", "The Debye temperature is that of a Debye spectrum with the same mean frequency, and can lie far from the usual one, which rests on the sound waves.", "The dispersion's lines are in the reciprocal axes of the conventional cell, and run from Γ up to the wave that doubles the primitive cell. A point with * is interpolated, which is least sure for the lowest branches, and can make a real mode imaginary. At ζ = 0 the longitudinal modes have their shift for that direction.", "The remaining notes are on the crystal's structure and ground state.", "In our tests on compounds of Rh, Ir, Pd, Pt or Au with oxygen or a halogen, the gap in r²SCAN+rVV10 was typically 30 to 50% narrower than HSE06's, which may itself be too wide."], "values": {"has_imaginary_modes": false, "highest_frequency_cm-1": 338, "optical_frequencies_at_gamma_cm-1": [87, 87, 99, 99, 106, 111, 114, 116, 122, 122, 167, 197, 197, 201, 266, 303, 326, 326], "highest_longitudinal_frequency_at_gamma_cm-1": 338, "frequencies_at_zone_boundary_cm-1": {"X": [34, 41, 54, 62, 70, 86, 109, 112, 114, 116, 123, 135, 139, 161, 189, 198, 208, 271, 300, 317, 338], "M": [35, 52, 52, 59, 72, 72, 89, 117, 123, 134, 134, 144, 149, 152, 188, 188, 198, 278, 298, 324, 324], "A": [42, 64, 64, 75, 93, 108, 111, 118, 118, 120, 135, 135, 154, 171, 188, 193, 193, 275, 294, 318, 318], "R": [48, 57, 66, 77, 81, 82, 110, 112, 133, 136, 136, 138, 147, 169, 182, 199, 200, 270, 297, 314, 328], "Z": [51, 51, 61, 61, 70, 102, 102, 103, 118, 137, 142, 142, 164, 167, 189, 189, 208, 265, 300, 322, 322]}, "dispersion_cm-1": {"(ζ, 0, 0)": {"ζ = 0": [0, 0, 0, 87, 87, 99, 106, 107, 111, 114, 116, 122, 137, 167, 197, 201, 202, 266, 303, 326, 338], "ζ = 1/8*": [11, 11, 21, 82, 87, 92, 107, 111, 112, 115, 119, 124, 136, 167, 196, 200, 204, 267, 302, 325, 338], "ζ = 1/4*": [21, 23, 41, 72, 82, 86, 108, 112, 114, 115, 126, 130, 131, 165, 193, 198, 206, 268, 302, 322, 338], "ζ = 3/8*": [30, 34, 56, 61, 74, 86, 109, 112, 114, 115, 126, 132, 136, 162, 190, 198, 207, 270, 301, 318, 338], "ζ = 1/2": [34, 41, 54, 62, 70, 86, 109, 112, 114, 116, 123, 135, 139, 161, 189, 198, 208, 271, 300, 317, 338]}, "(ζ, ζ, 0)": {"ζ = 0": [0, 0, 0, 87, 87, 99, 106, 107, 111, 114, 116, 122, 137, 167, 197, 201, 202, 266, 303, 326, 338], "ζ = 1/8*": [16, 20, 27, 81, 84, 87, 109, 110, 114, 115, 120, 124, 137, 166, 196, 201, 202, 268, 302, 325, 336], "ζ = 1/4*": [30, 36, 50, 68, 73, 76, 104, 114, 116, 122, 127, 135, 139, 162, 193, 197, 202, 272, 300, 324, 331], "ζ = 3/8*": [39, 43, 57, 66, 67, 68, 94, 116, 120, 130, 133, 142, 145, 156, 190, 191, 200, 276, 299, 324, 326], "ζ = 1/2": [35, 52, 52, 59, 72, 72, 89, 117, 123, 134, 134, 144, 149, 152, 188, 188, 198, 278, 298, 324, 324]}, "(0, 0, ζ)": {"ζ = 0": [0, 0, 0, 87, 87, 99, 99, 106, 114, 116, 119, 122, 122, 197, 197, 197, 201, 266, 303, 326, 326], "ζ = 1/8*": [18, 18, 32, 85, 85, 100, 100, 105, 117, 118, 121, 123, 123, 196, 196, 196, 202, 266, 302, 326, 326], "ζ = 1/4*": [35, 35, 56, 77, 77, 101, 101, 104, 119, 127, 130, 130, 130, 190, 193, 193, 204, 266, 301, 324, 324], "ζ = 3/8*": [47, 47, 67, 67, 67, 102, 102, 103, 119, 134, 139, 139, 147, 180, 190, 190, 207, 265, 300, 323, 323], "ζ = 1/2": [51, 51, 61, 61, 70, 102, 102, 103, 118, 137, 142, 142, 164, 167, 189, 189, 208, 265, 300, 322, 322]}}, "density_of_states": {"bin_width_cm-1": 20, "percent_of_modes": [0, 3, 9, 10, 6, 13, 15, 6, 4, 11, 3, 0, 0, 5, 4, 3, 7]}, "mean_frequency_cm-1": 154, "mean_frequency_by_element_cm-1": {"K": 114, "Pd": 151, "Cl": 174}, "debye_temperature_of_the_mean_frequency_K": 295, "widest_gap_cm-1": 57, "branch_groups": [{"branches": 17, "range_cm-1": [0, 208], "kinetic_energy_percent": {"Cl": 52, "K": 35, "Pd": 13}}, {"branches": 1, "range_cm-1": [265, 278], "kinetic_energy_percent": {"Cl": 100}}, {"branches": 1, "range_cm-1": [294, 303], "kinetic_energy_percent": {"Cl": 100}}, {"branches": 2, "range_cm-1": [314, 338], "kinetic_energy_percent": {"Cl": 57, "Pd": 43}}], "zero_point_energy_meV_per_atom": 28.6, "vibrational_free_energy_meV_per_atom": {"50 K": 28, "100 K": 23, "200 K": 0, "298 K": -34, "600 K": -180, "1000 K": -433}, "vibrational_entropy_J_per_K_mol_atoms": {"50 K": 5.4, "100 K": 14.4, "200 K": 28.2, "298 K": 37.3, "600 K": 54.2, "1000 K": 66.8}, "isochoric_heat_capacity_J_per_K_mol_atoms": {"50 K": 9.2, "100 K": 16.8, "200 K": 22.1, "298 K": 23.5, "600 K": 24.6, "1000 K": 24.8}, "isochoric_specific_heat_at_298_K_J_per_g_K": 0.505, "mean_on_site_force_constant_N_per_m": {"K": 33, "Pd": 227, "Cl": 80}, "rms_displacement_along_one_axis_at_298_K_Å": {"K": 0.156, "Pd": 0.13, "Cl": 0.15}, "rms_displacement_along_one_axis_at_0_K_Å": {"K": 0.066, "Pd": 0.045, "Cl": 0.062}, "rms_displacement_by_axis_at_298_K_Å": {"K": {"c": 0.142, "perpendicular to c": 0.163}, "Pd": {"c": 0.14, "perpendicular to c": 0.125}, "Cl": {"c": 0.171, "perpendicular to c": 0.138}}}, "measured": ["The measured highest infrared-active phonon that isn't an LO mode is 332 cm⁻¹, by far-infrared spectroscopy (Adams and Morris, Nature, 1965).", "A measured frequency includes anharmonicity, which a harmonic one leaves out, and a mode that the measurement doesn't see can lie higher.", "Measured: highest zone-centre phonon 332 cm⁻¹ (powder, far-infrared spectrum).", "Measured: highest zone-centre phonon 336 cm⁻¹ (vibrational spectroscopy)."], "structure": {"cell": {"a": 7.002, "c": 4.008}, "sites": [["K", "2e", 0, 0.5, 0.5], ["Pd", "1a", 0, 0, 0], ["Cl", "4j", 0.2339, 0.2339, 0]], "relaxed_in": "r²SCAN+rVV10", "starting_structure": "a measured one from the Crystallography Open Database"}, "ground_state": {"method": "r²SCAN+rVV10", "program": "dft", "energy_above_hull_meV_per_atom": 0, "magnetic_order": "none"}, "notes_on_the_results": {"notes": ["The zone's boundary is listed only where a wave doubles the cell. The softest mode there has 47% of its kinetic energy on Cl, 43% on Pd and 10% on K, and moves the atoms mostly perpendicular to c."]}, "run_times": {"this_property": ["r²SCAN+rVV10 single point, 7 runs (7 atoms, 128 k-points): 12 to 21 s each on 4 vCPUs (AMD EPYC), summing to 2.2 min.", "r²SCAN+rVV10 single point, 21 runs: from 10 s (14 atoms, 64 k-points) to 25 s (28 atoms, 32 k-points) on 16 vCPUs (AMD EPYC), summing to 5.4 min.", "r²SCAN DFPT permittivity and Born charges with their ground state (7 atoms, 72 k-points, further k-points of its own for the field's response): 20 s on 4 vCPUs (AMD EPYC).", "phonopy, phonon spectrum and thermal properties from given force constants (7 atoms): 2 s on 4 vCPUs (AMD EPYC).", "phonopy, phonon density of states from given force constants (7 atoms): 2 s on 4 vCPUs (AMD EPYC).", "phonopy, phonon dispersion from given force constants (7 atoms): 1 s on 4 vCPUs (AMD EPYC).", "Together these used 97 vCPU-minutes."]}}